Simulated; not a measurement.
{"formula": "BaYPt2Ga2", "space_group": "P-3m1", "property": "optical response and colour of a metal", "method": {"name": "r²SCAN", "program": "dft", "known_error": "In our tests on 21 metals, its reflectance near 633 nm missed the measured one by 4 percentage points in the median, but by 19 to 28 in copper, TiN and AuAl₂, and in an earlier test by 38 in VN."}, "notes": ["The spectrum is that of independent particles, without local fields or spin–orbit coupling. The free electrons' damping isn't calculated, but taken as 0.1 eV. The transitions between bands are smeared by 0.1 eV, and their lifetimes, which would smooth peaks and dips, are left out.", "A reflectance is a flat surface's at normal incidence, and the colour is that of its mirror reflection in daylight. They and ε are means over polarisations. The film is free-standing and has that mean ε, and the sunlight is AM1.5G. The sphere is far smaller than the wavelength, and a value for a range is a mean over photon energy.", "The lowest plasmon is taken as the first energy at which ε₁ rises through zero with an ε₂ under 2, or under 5 if that zero is sharp. The strongest peak of energy loss can lie far higher. Over 8 eV ε₁ often grazes zero, so the plasmon can be many eV wide, and another zero could have counted. Its energy hasn't been tested against measurement."], "values": {"unscreened_plasma_energy_of_free_electrons_eV": 4.48, "least_unscreened_plasma_energy_over_polarisations_eV": 2.21, "polarisation_of_plasmon_and_onset": "across c", "lowest_plasmon_eV": 11.96, "interband_onset_eV": null, "reflectance_percent": {"450 nm": 40, "550 nm": 57, "633 nm": 65, "650 nm": 65}, "permittivity_at_633_nm": {"ε1": -6.7, "ε2": 12}, "interband_ε2": {"0.5 eV": 64, "0.75 eV": 34, "1 eV": 26, "1.25 eV": 19, "1.5 eV": 14, "2 eV": 11, "3 eV": 9.5, "5 eV": 6.7}, "plasmonic_quality_−ε1/ε2_at_633_nm": 0.55, "colour_CIELAB": {"L*": 81, "a*": 0, "b*": 17, "C*": 17}, "sunlight_absorbed_by_an_opaque_piece_percent": 40, "daylight_through_a_10_nm_film_percent": 42, "width_of_hyperbolic_range_eV": 0.18, "absorption_of_a_small_sphere_in_water_um2_per_um3": {"400 to 700 nm": 29, "700 to 1350 nm": 4.7}, "mean_interband_ε2_from_800_to_2500_nm": 28}, "structure": {"cell": {"a": 4.455, "c": 8.116}, "sites": [["Ba", "1a", 0, 0, 0], ["Y", "1b", 0, 0, 0.5], ["Pt", "2d", "1/3", "2/3", 0.3056], ["Ga", "2d", "1/3", "2/3", 0.7024]], "relaxed_in": "r²SCAN", "starting_structure": "a calculated one from the Alexandria database"}, "ground_state": {"method": "r²SCAN", "program": "dft", "energy_above_hull_meV_per_atom": 38, "magnetic_order": "none"}, "notes_on_the_results": {"notes": ["The free electrons' plasma energy is 4.48 eV (5.3 across c and 2.2 along c). The plasmon is given for light polarised across c, where the crystal conducts best. That polarisation's ε₁ first rises through zero at 2.95 eV, but with an ε₂ of 5.2 that is too damped to count as a plasmon. The lowest zero that is sharp, or has little loss, is the plasmon at 11.96 eV.", "Up to 8 eV, the mean ε₂ of the transitions between bands has local peaks of 9.5 at 3.0 eV and 5.4 at 7.2 eV. For light polarised across c, the ε₂ of the transitions between bands is already over 1 at 0.3 eV, the lowest energy that is looked at, so no onset is given. A clear window, in which it stays under 1 just above the plasmon, is looked for only where the plasmon lies under 5 eV.", "At 633 nm, by axis, ε is −12 + 9.4i across c and 4.6 + 18i along c. Depending on the polarisation, it reflects 73% across c and 48% along c, a contrast of 25 points.", "Between 0.5 and 5 eV, a small sphere of it in water absorbs with its most prominent peak at 2.67 eV, where its cross-section for each volume is 50 μm² per μm³ and ε is −2.9 + 4.2i for the polarisation that absorbs most. By 5 eV that cross-section has risen further, to 61. The sphere's plasmon needs ε₁ near −3.5 and a small ε₂.", "From 1.36 eV to 1.54 eV the crystal is hyperbolic: ε₁ is negative for one polarisation and positive for another, and in both larger in size than ε₂. The loss matters least at 1.45 eV, where ε is −20 + 18i across c and 13 + 11i along c. Its lower end is set by the positive ε₁, and just beyond it ε is 10 + 10i along c. Its upper end is set by the positive ε₁, and just beyond it ε is 14 + 14i along c."]}, "run_times": {"this_property": ["r²SCAN single point with independent-particle optics (6 atoms, 576 k-points, 103 bands, k·p interpolation between the k-points): 80 s on 4 vCPUs (AMD EPYC)."]}}